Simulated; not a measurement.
{"formula": "ScPd14In", "space_group": "P4/mmm", "property": "optical response and colour of a metal", "method": {"name": "r²SCAN", "program": "dft", "known_error": "In our tests on 21 metals, its reflectance near 633 nm missed the measured one by 4 percentage points in the median, but by 19 to 28 in copper, TiN and AuAl₂, and in an earlier test by 38 in VN."}, "notes": ["The spectrum is that of independent particles, without local fields or spin–orbit coupling. The free electrons' damping isn't calculated, but taken as 0.1 eV. The transitions between bands are smeared by 0.1 eV, and their lifetimes, which would smooth peaks and dips, are left out.", "A reflectance is a flat surface's at normal incidence, and the colour is that of its mirror reflection in daylight. They and ε are means over polarisations. The film is free-standing and has that mean ε, and the sunlight is AM1.5G. The sphere is far smaller than the wavelength, and a value for a range is a mean over photon energy.", "The lowest plasmon is taken as the first energy at which ε₁ rises through zero with an ε₂ under 2, or under 5 if that zero is sharp."], "structure": {"cell": {"a": 5.588, "c": 7.877}, "sites": [["Sc", "1a", 0, 0, 0], ["Pd", "1b", 0, 0, 0.5], ["Pd", "1d", 0.5, 0.5, 0.5], ["Pd", "2e", 0, 0.5, 0.5], ["Pd", "2f", 0, 0.5, 0], ["Pd", "8r", 0.2486, 0.2486, 0.251], ["In", "1c", 0.5, 0.5, 0]], "relaxed_in": "r²SCAN", "starting_structure": "a calculated one from the Alexandria database"}, "values": {"unscreened_plasma_energy_of_free_electrons_eV": 4.26, "least_unscreened_plasma_energy_over_polarisations_eV": 3.75, "polarisation_of_plasmon_and_onset": "across c", "lowest_plasmon_eV": null, "interband_onset_eV": null, "reflectance_percent": {"450 nm": 58, "550 nm": 60, "633 nm": 65, "650 nm": 66}, "permittivity_at_633_nm": {"ε1": -9.9, "ε2": 19}, "interband_ε2": {"0.5 eV": 83, "0.75 eV": 67, "1 eV": 48, "1.25 eV": 34, "1.5 eV": 27, "2 eV": 18, "3 eV": 12, "5 eV": 5.8}, "plasmonic_quality_−ε1/ε2_at_633_nm": 0.52, "colour_CIELAB": {"L*": 82, "a*": 2, "b*": 2, "C*": 3}, "sunlight_absorbed_by_an_opaque_piece_percent": 32, "daylight_through_a_10_nm_film_percent": 24, "width_of_hyperbolic_range_eV": 0.0, "absorption_of_a_small_sphere_in_water_um2_per_um3": {"400 to 700 nm": 16, "700 to 1350 nm": 4.0}, "mean_interband_ε2_from_800_to_2500_nm": 49}, "ground_state": {"method": "r²SCAN", "program": "dft", "energy_above_hull_meV_per_atom": 19, "magnetic_order": "none"}, "notes_on_the_results": {"notes": ["The free electrons' plasma energy is 4.26 eV (4.5 across c and 3.7 along c). The plasmon is given for light polarised across c, where the crystal conducts best. That polarisation's ε₁ first rises through zero at 8.01 eV, but with an ε₂ of 2.3 that is too damped to count as a plasmon. With such a loss a zero counts only if its width is under a fifth of its energy, and this one's width is 4.04 eV. That polarisation has no plasmon up to 24 eV.", "For light polarised across c, the ε₂ of the transitions between bands is already over 1 at 0.3 eV, the lowest energy that is looked at, so no onset is given.", "The absorption of a small sphere of it in water has no strong, clear peak between 0.5 and 5 eV, but rises to 90 μm² per μm³ by 5 eV. The sphere's plasmon needs ε₁ near −3.5 and a small ε₂."]}, "run_times": {"this_property": ["r²SCAN single point with independent-particle optics (16 atoms, 256 k-points, 290 bands, k·p interpolation between the k-points): 12 min on 4 vCPUs (Intel Xeon)."]}}